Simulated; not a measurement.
{"step": "Si2H6* → SiH3SiH2* + H*", "covered_by": "O*, 15 in the cell, or 12.1 a nm²", "face": "tetragonal MoSi₂(112)", "about": "Part of a network of reactions for the thermal atomic layer deposition of MoSi2 on itself. The slab was cut from the crystal at rev-vdW-DF2's lattice (a = 3.215, c = 7.867 Å), and is 8.3 Å thick, with its lowest 57% of atoms held and Si outermost. In rev-vdW-DF2 it had the lowest surface energy of 19 endings of 9 low-index faces that aren't polar, each in its smallest cell, at chemical potentials midway between those of the film's equilibria with its two neighbouring solids. In rev-vdW-DF2's tests of this slab with Cl, CO and an adatom, a finer k-mesh than the energies' moved an energy of adsorption by up to 0.02 eV (1.8%), a wider cell (where the site was the same) by 0.03 eV (2.3%), and more held layers by 0.09 eV (7.4%), where the percentages are of those energies' mean size. Its outer atoms shift off their symmetric places, in patterns that lie within 0.02 eV a cell of one another. The film is taken to be this form of the crystal, though it may grow in another, or be amorphous.", "method": "Plane-wave PAW DFT in our DFT code. rev-vdW-DF2 made the structures and vibrations, from starts that learned potentials proposed, and r²SCAN+rVV10, optB88-vdW and RPBE are single points on those structures. optB88-vdW is close kin to rev-vdW-DF2, so their agreement shows little. RPBE has no dispersion, so it binds large fragments too weakly, to the slab and to each other. A star marks what is adsorbed. Energies are electronic, with no zero-point energy unless they say so. PET-MAD ran with D3 dispersion. The slab is Mo24Si60, with its lowest 48 atoms held, in a cell of 1.24 nm² by 27.5 Å, with a dipole correction. Its k-mesh is 2×2 shifted for structures and 3×3 for energies, which are extrapolated from a Gaussian smearing of 0.2 eV. Each energy had a search for lower electronic states. rev-vdW-DF2's also tested for a magnet, and the other methods have spin only where it found one. In a bond or a structure the slab's atoms are marked (s) and the layer's (l), and z is from the slab's highest atom under the layer alone. Atoms count as bonded within 1.22 times the sum of their covalent radii plus 0.1 Å, and hollows of different stacking aren't told apart. Wavenumbers are with the slab held still, so by the reduced mass the stretch of a bond to one of its atoms is too low, by up to about half where that atom is much the lighter. The layer is held still too, so the stretch of a heavy atom's bond to one of its light atoms can be several times too low. The layer's copies are spectators, and whatever the equation names is added to them. Every structure has that same count, which stay whole on the slab but are arranged anew, and its energy is taken against the layer alone, as its own search arranged it, which needn't be the lowest way. What is added can squeeze the spectators into the rest of a small cell, which can cost more than on a wide face at this coverage. Only a metal atom that is added, bare or in a complex, may bond to spectators, and not if one of its ligands is their like. Any other bond to one counts as another species, and so as another step. Whether such a layer would form, or last at a process's temperature, isn't tested here. Each reactant and product is at its lowest found, in a cell of its own with the whole layer. But Si2H6* was sought by landing the free molecule, so a lower form may lie behind a barrier. A path may pass through such a form, and the values still count from the given one.", "the_layer_alone_in_rev-vdW-DF2": {"copies_by_their_bonds": {"O to 2 Si": 9, "O to 1 Mo and 2 Si": 6}, "it_rebuilds_the_face": "It moves atoms of the slab by up to about 1.5 Å."}, "search": "The learned potential PET-MAD began 18 scans and 40 guesses with the bonds half made, tried tops in 160 further arrangements of the spectators, and refined the lowest. DFT tried 3 of its lowest paths, and a lower one may exist. Moves between sites, of the spectators too, are taken to be faster than the step.", "known_errors": ["Against 15 barriers of small molecules on Ru, Rh, Ir and NiAl, derived from measurements (three are those of functionals that match molecular beams, one of them RPBE), the mean absolute error was 0.41 eV (46% of the mean size) in rev-vdW-DF2, 0.50 (55%) in r²SCAN+rVV10, 0.35 (39%) in optB88-vdW and 0.16 (18%) in RPBE. On average rev-vdW-DF2 put the 7 from the gas 0.56 eV (77%) too low, the 5 splittings on the surface 0.29 eV (31%) too low and the 3 recombinations 0.28 eV (22%) too high. In rev-vdW-DF2, 29 differences between them of over 0.2 eV (0.87 on average) were 58% off, and 86% had the right sign. So rev-vdW-DF2 missed our pass mark (0.2 eV and 25%, with differences under 50% off and 85% right in sign). RPBE met it. Trends between faces are barely tested. No measured case had a halogen, a precursor or a large ligand, or was on Mo or a silicide.", "That check is of clean faces. Among spectators only two values were checked, water's binding among O on Ru and CO's barrier to burning among O on Rh (with 0.44 of a layer, against the measured 0.5), and the mean absolute error was 0.18 eV (20% of the mean size) in rev-vdW-DF2, 0.33 (37%) in r²SCAN+rVV10, 0.18 (21%) in optB88-vdW and 0.27 (30%) in RPBE. These are too few for a pass.", "A lower arrangement may exist. A fragment that is no step's reactant has seldom had such a start.", "Of 161 random states and tops on covered faces, a search twice as long from another seed found one lower by over 0.1 eV for 29 (18%), by 1.12 eV at most, and only a higher one for 25. It found one for 1 of the 2 that had none.", "In 14 random cases with no spin in the narrower cells, VASP's r²SCAN+rVV10 gave the saddles' heights over their two ends within 0.008 eV of this program's on average (1.0% of their mean size), and 0.04 eV at worst."], "outcome": "The top is a saddle that was converged on DFT's forces, with a negative curvature along its mode. DFT relaxations from its two sides gave the structures before and after it. Those could stop at 0.05 eV/Å, so either may be a shelf and no true minimum.", "top_above_the_reactants_eV": {"covered": {"rev-vdW-DF2": 1.16, "r²SCAN+rVV10": 1.1, "optB88-vdW": 1.25, "RPBE": 1.19, "range": "0.15 eV, 13% of their mean size (0.15 eV without RPBE)"}, "clean": {"rev-vdW-DF2": 0.42, "r²SCAN+rVV10": 0.43, "optB88-vdW": 0.5, "RPBE": 0.47}}, "top_above_the_free_molecule_eV": {"covered": {"rev-vdW-DF2": 0.54, "r²SCAN+rVV10": 0.48, "optB88-vdW": 0.52, "RPBE": 1.29, "range": "0.81 eV, 114% of their mean size (0.06 eV without RPBE)", "signs": "agree"}, "clean": {"rev-vdW-DF2": 0.03, "r²SCAN+rVV10": 0.05, "optB88-vdW": 0.03, "RPBE": 0.68}}, "top_above_the_products_eV": {"covered": {"rev-vdW-DF2": 1.37, "r²SCAN+rVV10": 1.5, "optB88-vdW": 1.35, "RPBE": 1.23, "range": "0.27 eV, 20% of their mean size (0.15 eV without RPBE)"}, "clean": {"rev-vdW-DF2": 1.57, "r²SCAN+rVV10": 1.76, "optB88-vdW": 1.64, "RPBE": 1.64}}, "reaction_energy_eV": {"covered": {"rev-vdW-DF2": -0.21, "r²SCAN+rVV10": -0.4, "optB88-vdW": -0.09, "RPBE": -0.04, "range": "0.36 eV, 195% of their mean size (0.31 eV without RPBE)", "signs": "agree"}, "clean": {"rev-vdW-DF2": -1.16, "r²SCAN+rVV10": -1.33, "optB88-vdW": -1.14, "RPBE": -1.17}}, "rise_of_the_top_from_the_clean_face_eV": {"rev-vdW-DF2": 0.51, "r²SCAN+rVV10": 0.44, "optB88-vdW": 0.48, "RPBE": 0.61, "range": "0.17 eV, 33% of their mean size (0.07 eV without RPBE)", "signs": "agree"}, "rates": {"about": "By transition-state theory, at kT/h over the highest in free energy of the top and the two sides, with no tunnelling, diffusion or count of equivalent paths. Where two fragments meet, a constant is per site, and is to be multiplied by both coverages. The adsorbate's atoms vibrate harmonically on a rigid slab, with imaginary modes and those under 50 cm⁻¹ raised to that, which understates the entropy of what is loosely bound. They leave out the layer's own vibrations and the entropy of its arrangements.", "°C": [200, 300, 400], "forward": {"rev-vdW-DF2_zero_point_change_to_the_top_eV": -0.06, "rev-vdW-DF2_prefactor_over_the_top_at_300_°C_per_s": "3.3e+12", "log10_rate_constant_per_s": {"rev-vdW-DF2": [0.8, 2.9, 4.4], "r²SCAN+rVV10": [1.4, 3.4, 4.8], "optB88-vdW": [-0.2, 2.1, 3.7], "RPBE": [0.5, 2.6, 4.1], "range": [1.6, 1.3, 1.1], "range_without_RPBE": [1.6, 1.3, 1.1]}}, "backward": {"rev-vdW-DF2_zero_point_change_to_the_top_eV": -0.05, "rev-vdW-DF2_prefactor_over_the_top_at_300_°C_per_s": "5.2e+13", "log10_rate_constant_per_s": {"rev-vdW-DF2": [-0.4, 2.1, 3.9], "r²SCAN+rVV10": [-1.8, 0.9, 2.9], "optB88-vdW": [-0.2, 2.3, 4.1], "RPBE": [1.0, 3.3, 4.9], "range": [2.8, 2.4, 2.0], "range_without_RPBE": [1.6, 1.4, 1.2]}}, "from_the_gas": {"about": "Of an ideal gas that is trapped at every collision, and then either leaves or takes this step, on 15 sites a nm². It assumes a free way to where the path begins, which may be a ready hole in the layer, so the real chance may be orders of magnitude lower.", "collisions_per_site_and_s_at_10_Pa": [10000.0, 9300.0, 8600.0], "log10_chance_per_collision_if_the_way_in_is_free": {"rev-vdW-DF2": [-9.2, -8.1, -7.2], "r²SCAN+rVV10": [-8.6, -7.6, -6.8], "optB88-vdW": [-8.9, -7.8, -7.0], "RPBE": [-17.1, -14.6, -12.8], "range": [8.5, 7.0, 6.0], "range_without_RPBE": [0.6, 0.5, 0.4]}}}, "in_rev-vdW-DF2": {"apart": {"Si2H6*": "H to 1 Si", "H*": "H to 1 Mo and 1 Si", "SiH3SiH2*": "Si to 1 Si; H to 1 Si"}, "along_the_path": {"before": {"eV_against_the_top_on_the_structures_mesh": -1.14, "parting_Si5–H7_Å": 1.56, "bonded": "H to 1 Si"}, "top": {"eV_against_the_top_on_the_structures_mesh": 0.0, "parting_Si5–H7_Å": 2.06, "bonded": "Si to 1 Si; H to 1 Si"}, "after": {"eV_against_the_top_on_the_structures_mesh": -1.34, "parting_Si5–H7_Å": 3.27, "bonded": "Si to 1 Si; H to 1 Mo and 1 Si"}}, "at_the_top": {"bonds_to_the_slab_Å": {"Si5–Si(s)": [2.57], "H7–Si(s)": [1.59]}, "own_bonds_Å": {"Si1–H2": 1.5, "Si1–H3": 1.49, "Si1–H4": 1.49, "Si1–Si5": 2.36, "Si5–H6": 1.49, "Si5–H8": 1.49}, "bader_charge_e": -0.29, "bader_charges_e": {"Si1": 2.08, "H2": -0.64, "H3": -0.63, "H4": -0.63, "Si5": 1.27, "H6": -0.63, "H7": -0.49, "H8": -0.62}, "work_function_eV": {"the_layer_alone": 5.82, "with_it": 5.48}, "wavenumbers_cm-1": "1013i 45 66 87 108 141 234 360 406 464 489 615 666 754 828 885 915 919 1640 2139 2145 2166 2176 2190", "to_the_nearest_spectators_Å": ["H7–O(l) 2.37", "Si5–O(l) 3.06", "H7–O(l) 3.09"], "structure_Å": "Si1 0.00 0.00 3.79; H2 0.47 0.00 5.21; H3 -0.44 -1.37 3.41; H4 -1.11 0.98 3.63; Si5 1.80 0.69 2.43; H6 2.08 2.15 2.59; H7 2.10 0.71 0.39; H8 3.05 -0.10 2.62; Si(s) 0.75 -0.11 0.22; O(l) 1.59 2.95 -0.19; O(l) 0.94 -1.68 0.70; O(l) 4.92 -0.34 -0.30"}}, "notes": ["Si2H6* is bound differently on the clean face (no bond to the slab), so the two faces' values are of unlike states."], "notes_on_the_results": {"doubts": ["Si2H6*, with the layer, moves an atom of the slab by about 1.45 Å, so it doesn't simply lie on the face as that was cut.", "H*, with the layer, moves an atom of the slab by about 1.48 Å, so it doesn't simply lie on the face as that was cut.", "SiH3SiH2*, with the layer, moves an atom of the slab by about 1.46 Å, so it doesn't simply lie on the face as that was cut.", "The top, with the layer, moves an atom of the slab by about 1.45 Å, so it doesn't simply lie on the face as that was cut."]}, "run_times": ["a search for a fragment's layers with the learned potential PET-MAD (105 atoms): 2,355 s on 16 vCPUs (AMD EPYC).", "anneals by molecular dynamics, and relaxations with a learned potential, and not DFT (99 atoms): 109 s on one shared H100.", "relaxations with a learned potential, and not DFT (99 atoms): 1 s on one shared H100.", "rev-vdW-DF2 relaxation of a slab in our DFT code, 5 runs (99 atoms): 56 to 125 s each on 16 vCPUs (AMD EPYC).", "rev-vdW-DF2 single point on a slab in our DFT code, with a search for lower electronic states, 4 runs (99 to 107 atoms): 34 to 392 s each on 16 vCPUs (AMD EPYC).", "a search for a fragment's poses with the learned potential PET-MAD (92 atoms): 175 s on 16 vCPUs (AMD EPYC).", "a search for a step's saddles with the learned potential PET-MAD, 2 runs (92 to 107 atoms): 1,143 to 2,415 s each on 16 vCPUs (AMD EPYC).", "a search for a fragment's poses among spectators with the learned potential PET-MAD (107 atoms): 508 s on 16 vCPUs (AMD EPYC).", "rev-vdW-DF2 search for a saddle and its ends in our DFT code, with the learned potential PET-MAD choosing the steps (107 atoms): 1,192 s on 16 vCPUs (Intel Xeon).", "r²SCAN+rVV10 single point on a slab in our DFT code, with a search for lower electronic states, 2 runs (99 to 107 atoms): 165 to 184 s each on 16 vCPUs (AMD EPYC, Intel Xeon).", "optB88-vdW single point on a slab in our DFT code, with a search for lower electronic states, 2 runs (99 to 107 atoms): 73 to 128 s each on 16 vCPUs (AMD EPYC, Intel Xeon).", "RPBE single point on a slab in our DFT code, with a search for lower electronic states, 2 runs (99 to 107 atoms): 50 to 69 s each on 16 vCPUs (AMD EPYC, Intel Xeon).", "rev-vdW-DF2 force constants of an adsorbate by finite differences in our DFT code, 2 runs (107 atoms): 534 to 569 s each on 16 vCPUs (Intel Xeon)."]}